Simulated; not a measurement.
{"formula": "Ba5Ir2O10", "space_group": "C222_1", "property": "effective masses", "method": {"name": "r²SCAN without spin–orbit coupling or phonons, as the bare bands' conductivity masses, averaged over each edge's carriers at 300 K", "program": "The DFT code and BoltzTraP2 26.3.1"}, "notes": ["A carrier's mass is the harmonic mean over directions.", "The distance to the next band is the least at one k-point, among the states within 0.1 eV of the edge.", "Spin–orbit coupling on its heavy atoms can change the masses markedly.", "The moments are held in their order, which a real crystal may have lost at 300 K. Another order, even of nearly the same energy, can halve or double a heavy mass.", "The remaining notes are on the crystal's structure and ground state.", "The magnetic orders were compared without spin–orbit coupling, which is strong on Ir, and can change which is lowest.", "r²SCAN can choose the wrong magnetic order, or give one to a crystal that really has none."], "caution": "Some of these results are doubtful; see the notes after them.", "structure": {"cell": {"a": 6.002, "b": 10.365, "c": 17.827}, "sites": [["Ba", "4b", 0, 0.1655, 0.25], ["Ba", "8c", 0.0071, 0.4991, 0.3674], ["Ba", "8c", 0.0231, 0.1629, 0.0155], ["Ir", "8c", 0.0072, 0.1673, 0.6782], ["O", "4a", 0.3689, 0, 0], ["O", "4b", 0, 0.6789, 0.25], ["O", "8c", 0.0203, 0.0118, 0.6192], ["O", "8c", 0.2165, 0.2431, 0.8838], ["O", "8c", 0.2345, 0.0959, 0.7508], ["O", "8c", 0.2416, 0.2392, 0.616]], "relaxed_in": "r²SCAN", "starting_structure": "a guess, made by putting other elements into another crystal's structure, and relaxing or resizing it with learned potentials"}, "values": {"electron_mass_mₑ": 13, "electron_masses_by_direction_mₑ": {"along a": 10, "along b": 13, "along c": 20}, "electron_density_of_states_mass_mₑ": 7.7, "effective_density_of_conduction_states_at_300_K_per_cm3": 5.3e+20, "distance_to_the_next_conduction_band_of_its_spin_eV": 0.0, "hole_mass_mₑ": 15, "hole_masses_by_direction_mₑ": {"along b": 11, "along a": 14, "along c": 31}, "hole_density_of_states_mass_mₑ": 13, "effective_density_of_valence_states_at_300_K_per_cm3": 1.1e+21, "distance_to_the_next_valence_band_of_its_spin_eV": 0.0}, "ground_state": {"method": "r²SCAN", "program": "dft", "energy_above_hull_meV_per_atom": 0, "magnetic_order": "antiferromagnetic"}, "notes_on_the_results": {"notes": ["The gap of these bands, 0.29 eV, is well under HSE06's, 1.33, but HSE06 can overstate the gaps of such compounds, so either may be the nearer.", "The real crystal may be a metal, without these band edges.", "The magnetic cell is twice as large as the crystal's primitive cell. That folds the bands, so the next band can be the same one, brought from another wavevector.", "The remaining notes are on the crystal's structure and ground state.", "The crystal's relaxation began in space group Cmc2_1 with 34 atoms in the primitive cell, and didn't keep that symmetry.", "The ground state's band edges weren't searched for again with spin–orbit coupling, so its gap with that may be too wide.", "Without a U, the gap in r²SCAN of a compound with moments on an open d shell can be several times too narrow.", "By the formula's charges, its Ir has four 5d electrons, and in an octahedron spin–orbit coupling usually leaves such an ion with no moment (J = 0). So the real crystal may well have no moments on Ir, and no order of them. In our tests K₂OsBr₆ and Ba₂YIrO₆ kept their moments even with the coupling, though both are really non-magnetic (Warzanowski et al., doi:10.1103/PhysRevB.108.125120, 2023; and Hammerath et al., arXiv:1707.06027, 2017)."], "on_the_method": {"known_error": "We have no test on magnets or on bands as narrow as its electrons' and holes', whose masses depend strongly on the functional, and whose real carriers often hop as small polarons."}}, "run_times": {"this_property": ["r²SCAN single point with band energies, 8 runs (68 atoms, 40 k-points, spin-polarised): from 6.9 min (bands at 5 k-points) to 33 min (bands at 160 k-points) on 16 vCPUs (AMD EPYC), summing to 2.9 h.", "BoltzTraP2, band interpolation and Boltzmann transport (68 atoms, 32 bands, 124 irreducible k-points): 7 s on 4 vCPUs (AMD EPYC).", "Together these used 47 vCPU-hours."]}}